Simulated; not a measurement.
{"material": "Hf0.5Zr0.5O2 with Si on 6.25% of the cation sites, as a (001) film at -2% biaxial strain", "series": ["Hf0.5Zr0.5O2 with 2 Si on cation sites, in a cell of 32 formula units, as a (001) film: the strain changes", "Fluorite oxides with 2 Si on cation sites, in a cell of 32 formula units, as a (001) film at -2% strain: the host changes", "Hf0.5Zr0.5O2 with 2 X on cation sites, in a cell of 32 formula units, as a (001) film at -2% strain: the element X changes", "Hf0.5Zr0.5O2 with n Si on cation sites, in a cell of 32 formula units, as a (001) film at -2% strain: the number n changes"], "method": "Plane-wave PAW DFT in our DFT code, with static nuclei, in a neutral periodic cell of 32 formula units, Hf15Zr15Si2O64. Structures were searched with the learned potential PET-MAD, which also proposed the steps, and relaxed on r²SCAN+rVV10's forces at the k-point (¼, ¼, ¼). Values in r²SCAN, PBEsol and LDA are each relaxed again in that functional, on its own lattice, and HSE06's are single points on the r²SCAN+rVV10 structures. Energies, gaps and charges are taken on four k-points that include Γ, after a search for lower electronic states, which also tries spin in the main method, and in the others if the gap is narrow. A gap is between the last filled and the first empty level there, a defect's included. The smooth cutoff is centred at 570 eV, or 510 eV in HSE06. The film is a bulk cell with no surfaces, whose plane is held at this strain from the same composition's stress-free polar phase (positive is tensile). It can stretch and shear out of that plane. The polar phase's long axis is a, its polar and spacer layers alternate along b, and its polar axis is c. Space groups are those of the pure oxides. The starting state was tested for a plateau by relaxing its atoms further, towards 0.001 eV/Å, and then its cell if they moved, and any fall of over 0.5 meV per formula unit was kept. The reversed states and any minimum on a route weren't tested so. The cations are in one fixed quasi-random arrangement. Coordinations are Hoppe's effective ones, with their weighted bond lengths. The dopants' and vacancies' sites aren't searched again in the reversed state, so it can differ in energy. Uniform reversal is a climbing elastic band on which the rows of anions along c are held in step, as is the ions' net shift along a and b. The atoms are otherwise free. A barrier is its top over the starting state. That top wasn't tested for a second unstable direction, so a lower way may lie beside it. The polarisation is half the charge that a reversal moves along c, by Berry phases. Those phases, and the images' and the reversed state's energies, are at (¼, ¼, ¼). The steepest slope is the field along c at which the band's own path would run downhill throughout. Nothing is relaxed in a field, so it only estimates the intrinsic coercive field. Real films switch by nuclei and moving walls, at lower fields. The free path holds no atoms, and its barrier depends on the cell's size. It was searched with PET-MAD, on which its way between the saddles rests. The other methods have only the saddle that is highest in the main one.", "known_errors": ["The checks against measurements give mean differences, for r²SCAN+rVV10 unless another method is named. Our marks were set beforehand. A value's is in brackets, and changes between compositions or stresses have to be within 50% of their size, with 80% going the right way.", "The polarisation by the tetragonal route, against spontaneous ones inferred from Y-doped HfO2 films: 12% off on 3 values (mark 20%). This met our marks.", "That polarisation, against √3 times the remanent one of (111) HfO2 films with Ce, Y or Zr: 2.1 times as large on 5 values (mark 20%); the changes are 46% off; 2 of 2 go the right way. This missed our marks. A remanent value counts only the part of a film that is polar and switches.", "The steepest slope of a uniform reversal's energy against its polarisation, on the route where it's least, against the coercive fields along c of (111) HfO2 films with Ce, Y or Zr: 7.7 times as large on 5 values (mark 50%). This missed our marks. Films switch by nuclei and moving walls.", "Barriers have no measured values. Other dopants weren't checked, nor the effects of vacancies or strain.", "VASP's r²SCAN+rVV10 differs by 4% on 22 barriers (of 74 meV per formula unit on average).", "In undoped crystals, on 24 barriers (of 106 meV per formula unit on average), the differences from the RPA are 5% for r²SCAN+rVV10, 7% for r²SCAN, 5% for PBEsol, 9% for LDA and 12% for HSE06.", "The free path is searched twice, the second time harder, and the lower sound one is kept. ", "Our DFT code warns that the Berry phases' mesh is coarse, but 2×2×4 k-points changed 15 polarisations by 0.3% at most.", "Another quasi-random arrangement of the dopants changed 48 uniform barriers by 11% on average, and 37 meV per formula unit at most."], "doubts": ["Some of these results are doubtful; see the notes after them."], "starting_state": {"r²SCAN+rVV10": {"a_b_c_A": [5.188, 4.922, 5.105], "angles_deg": [90.0, 90.7, 90.0], "volume_per_cation_site_A3": 32.59, "by_element": {"Si": {"coordination": 4.9, "bond_A": 1.738, "bader_charge_e": 3.3}, "Hf": {"coordination": 6.5, "bond_A": 2.108, "bader_charge_e": 2.73}, "Zr": {"coordination": 6.6, "bond_A": 2.121, "bader_charge_e": 2.69}, "O": {"coordination": 3.1, "bond_A": 2.07, "bader_charge_e": -1.37}}, "mean_anion_shifts_from_fluorite_A": {"tetragonal_along_a": 0.368, "polar_along_c": 0.238, "antipolar_along_c": 0.248}, "mean_stress_in_the_plane_GPa": -8.7}, "gap_eV": {"r²SCAN+rVV10": 4.39, "HSE06": 5.54}}, "uniform_reversal": {"by the tetragonal structure": {"motion": "The threefold oxygens go back through their fluorite sites, and the same layers end polar.", "barrier_meV_per_formula_unit": {"r²SCAN+rVV10": 37.9, "r²SCAN": 38.9, "PBEsol": 49.2, "LDA": 49.7, "HSE06": 36.8}, "polarisation_uC_per_cm2": {"r²SCAN+rVV10": 50.1, "r²SCAN": 48.1, "PBEsol": 51.1, "LDA": 53.1}, "steepest_slope_as_a_field_there_and_back_MV_per_cm": {"PBEsol": [16.4, 9.4], "LDA": [15.0, 11.8]}, "reversed_state's_energy_meV_per_formula_unit": {"r²SCAN+rVV10": 4.1, "r²SCAN": 7.1, "PBEsol": 11.9, "LDA": 13.2}, "no_field": "In r²SCAN+rVV10 and r²SCAN the band takes another way, or is too irregular for one.", "r²SCAN+rVV10": {"band": "It began as a straight one by the undistorted tetragonal structure, since a band by way of the relaxed tetragonal minimum was higher.", "anions'_mean_travel_against_the_cations_A": 0.508, "effective_charge_of_an_anion_over_that_travel_e": -2.01, "images": {"charge_switched_uC_per_cm2": [0.0, 7.8, 17.1, 30.6, 39.3, 39.1, 45.5, 42.7, 48.9, 62.3, 74.4, 83.9, 92.0, 96.5, 100.2], "energy_meV_per_formula_unit": [0.0, 10.3, 28.0, 33.9, 34.3, 35.0, 20.7, 29.9, 20.8, 27.4, 38.0, 30.0, 17.2, 14.5, 4.1], "largest_force_left_eV_per_A": 0.07}}, "top": {"r²SCAN+rVV10": {"a_b_c_A": [5.188, 4.922, 5.101], "angles_deg": [90.3, 88.4, 90.0], "volume_per_cation_site_A3": 32.56, "by_element": {"Si": {"coordination": 4.4, "bond_A": 1.706, "bader_charge_e": 3.3}, "Hf": {"coordination": 6.4, "bond_A": 2.108, "bader_charge_e": 2.73}, "Zr": {"coordination": 6.2, "bond_A": 2.113, "bader_charge_e": 2.69}, "O": {"coordination": 3.0, "bond_A": 2.061, "bader_charge_e": -1.37}}, "mean_anion_shifts_from_fluorite_A": {"tetragonal_along_a": 0.321, "polar_along_c": -0.131, "antipolar_along_c": -0.093}, "mean_stress_in_the_plane_GPa": -9.6}, "gap_eV": {"r²SCAN+rVV10": 4.75, "HSE06": 5.92}}}, "with the layers changing roles": {"motion": "The spacer layers turn polar as the polar ones turn into spacers. Halfway is the Pbcn structure, or the tetragonal one where the antipolar shift vanishes.", "barrier_meV_per_formula_unit": {"r²SCAN+rVV10": 26.5, "r²SCAN": 27.2, "PBEsol": 34.2, "LDA": 31.9, "HSE06": 28.0}, "polarisation_uC_per_cm2": {"r²SCAN+rVV10": 48.1, "r²SCAN": 45.6, "PBEsol": 49.3, "LDA": 52.0}, "steepest_slope_as_a_field_there_and_back_MV_per_cm": {"r²SCAN+rVV10": [8.2, 9.4], "r²SCAN": [12.6, 9.8], "PBEsol": [8.9, 8.8], "LDA": [9.0, 9.0]}, "reversed_state's_energy_meV_per_formula_unit": {"r²SCAN+rVV10": -9.1, "r²SCAN": -5.8, "PBEsol": -0.8, "LDA": -0.6}, "antipolar_shift_near_halfway_A": {"r²SCAN+rVV10": 0.0, "r²SCAN": 0.0, "PBEsol": 0.05, "LDA": 0.05}, "r²SCAN+rVV10": {"anions'_mean_travel_against_the_cations_A": 0.488, "effective_charge_of_an_anion_over_that_travel_e": -2.0, "images": {"charge_switched_uC_per_cm2": [0.0, 7.1, 14.3, 23.3, 36.2, 43.3, 53.6, 67.9, 75.6, 82.2, 87.9, 91.1, 96.1], "energy_meV_per_formula_unit": [0.0, 8.2, 17.7, 21.9, 15.1, 4.9, 14.5, 26.4, 21.7, 11.4, 2.7, -3.3, -9.1], "largest_force_left_eV_per_A": 0.05}}, "top": {"r²SCAN+rVV10": {"a_b_c_A": [5.188, 4.922, 5.087], "angles_deg": [90.8, 88.9, 90.0], "volume_per_cation_site_A3": 32.47, "by_element": {"Si": {"coordination": 5.1, "bond_A": 1.785, "bader_charge_e": 3.3}, "Hf": {"coordination": 6.1, "bond_A": 2.095, "bader_charge_e": 2.73}, "Zr": {"coordination": 6.4, "bond_A": 2.12, "bader_charge_e": 2.69}, "O": {"coordination": 3.0, "bond_A": 2.07, "bader_charge_e": -1.37}}, "mean_anion_shifts_from_fluorite_A": {"tetragonal_along_a": 0.328, "polar_along_c": -0.1, "antipolar_along_c": 0.119}, "mean_stress_in_the_plane_GPa": -8.5}, "gap_eV": {"r²SCAN+rVV10": 4.7, "HSE06": 5.87}}}, "across the cation planes": {"motion": "The threefold oxygens go on through a plane of cations, by the Pbcm structure. That moves charge the opposite way to the other two routes.", "barrier_meV_per_formula_unit": {"r²SCAN+rVV10": 159.1, "r²SCAN": 170.5, "PBEsol": 162.3, "LDA": 137.1, "HSE06": 182.1}, "polarisation_uC_per_cm2": {"r²SCAN+rVV10": 79.2, "r²SCAN": 80.7, "PBEsol": 78.3, "LDA": 77.9}, "steepest_slope_as_a_field_there_and_back_MV_per_cm": {"r²SCAN+rVV10": [15.8, 16.8], "r²SCAN": [16.8, 17.0], "PBEsol": [18.0, 17.5], "LDA": [21.2, 21.5]}, "reversed_state's_energy_meV_per_formula_unit": {"r²SCAN+rVV10": -5.6, "r²SCAN": -3.5, "PBEsol": 0.2, "LDA": 1.1}, "r²SCAN+rVV10": {"anions'_mean_travel_against_the_cations_A": 0.806, "effective_charge_of_an_anion_over_that_travel_e": -2.0, "images": {"charge_switched_uC_per_cm2": [0.0, 6.4, 16.8, 28.3, 42.2, 58.4, 76.4, 92.9, 108.8, 124.0, 136.9, 149.2, 158.4], "energy_meV_per_formula_unit": [0.0, 7.5, 36.0, 69.5, 111.0, 147.8, 159.2, 152.0, 125.8, 82.3, 43.7, 4.2, -5.6], "largest_force_left_eV_per_A": 0.03}}, "top": {"r²SCAN+rVV10": {"a_b_c_A": [5.188, 4.922, 5.087], "angles_deg": [90.2, 89.7, 90.0], "volume_per_cation_site_A3": 32.48, "by_element": {"Si": {"coordination": 3.9, "bond_A": 1.677, "bader_charge_e": 3.28}, "Hf": {"coordination": 6.2, "bond_A": 2.107, "bader_charge_e": 2.71}, "Zr": {"coordination": 6.2, "bond_A": 2.12, "bader_charge_e": 2.67}, "O": {"coordination": 2.8, "bond_A": 2.049, "bader_charge_e": -1.36}}, "mean_anion_shifts_from_fluorite_A": {"tetragonal_along_a": 0.38, "polar_along_c": 0.625, "antipolar_along_c": 0.626}, "mean_stress_in_the_plane_GPa": -3.7}, "gap_eV": {"r²SCAN+rVV10": 4.5, "HSE06": 5.58}}}}, "easiest_uniform_route": {"r²SCAN+rVV10": "with the layers changing roles", "r²SCAN": "with the layers changing roles", "PBEsol": "with the layers changing roles", "LDA": "with the layers changing roles", "HSE06": "with the layers changing roles"}, "lowest_free_path_found": {"search": "PET-MAD relaxed 14 paths, towards 3 reversed states. The one that was kept, by its r²SCAN+rVV10 top, began as the route with the layers changing roles, taken as a moving front. It has 5 high summits in PET-MAD, of which r²SCAN+rVV10 refined 1.", "barrier_meV_per_formula_unit": {"r²SCAN+rVV10": 1.6, "r²SCAN": 3.2, "PBEsol": 9.4, "LDA": 10.3, "HSE06": 2.4}, "PET-MAD": {"deepest_well_on_the_way_under_both_polar_states_meV_per_formula_unit": 27}, "r²SCAN+rVV10": {"barrier_eV_per_cell": 0.05, "barrier_over_the_lowest_uniform_one": 0.06, "rows_of_oxygen_at_the_top": {"under a fifth of the way": 14, "on their way": 2, "over four fifths of the way": 0}}, "top": {"r²SCAN+rVV10": {"a_b_c_A": [5.188, 4.922, 5.1], "angles_deg": [90.5, 90.3, 90.0], "volume_per_cation_site_A3": 32.56, "by_element": {"Si": {"coordination": 4.9, "bond_A": 1.764, "bader_charge_e": 3.3}, "Hf": {"coordination": 6.4, "bond_A": 2.106, "bader_charge_e": 2.73}, "Zr": {"coordination": 6.5, "bond_A": 2.121, "bader_charge_e": 2.69}, "O": {"coordination": 3.1, "bond_A": 2.071, "bader_charge_e": -1.37}}, "mean_anion_shifts_from_fluorite_A": {"tetragonal_along_a": 0.365, "polar_along_c": 0.21, "antipolar_along_c": 0.231}, "mean_stress_in_the_plane_GPa": -8.2}, "gap_eV": {"r²SCAN+rVV10": 4.49, "HSE06": 5.64}}}, "r²SCAN+rVV10_structure_at_the_top_with_the_layers_changing_roles": {"cell_A": [[10.376, 0.0, 0.0], [0.0, 9.845, 0.0], [0.191, -0.139, 10.172]], "fractional_positions": {"Si": "0.0257 0.9966 0.0112; 0.2247 0.5182 0.2784", "Hf": "0.0146 0.9962 0.5269; 0.9930 0.2547 0.7732; 0.0105 0.4979 0.5157; 0.9855 0.7540 0.2678; 0.2604 0.2621 0.5162; 0.2600 0.7510 0.5170; 0.4994 0.2501 0.2782; 0.4855 0.2601 0.7783; 0.5046 0.5045 0.0292; 0.5171 0.4899 0.5268; 0.4956 0.7418 0.2744; 0.7383 0.0065 0.7702; 0.7418 0.2482 0.0144; 0.7677 0.2541 0.5218; 0.7456 0.7560 0.0199", "Zr": "0.9864 0.2279 0.2497; 0.0071 0.4933 0.0221; 0.9935 0.7659 0.7833; 0.2352 0.0012 0.2718; 0.2471 0.0055 0.7706; 0.2546 0.2723 0.0382; 0.2399 0.5005 0.7689; 0.2517 0.7525 0.0213; 0.4972 0.0007 0.0258; 0.5051 0.9939 0.5231; 0.4933 0.7531 0.7696; 0.7385 0.9895 0.2713; 0.7509 0.4954 0.2682; 0.7455 0.4998 0.7736; 0.7654 0.7579 0.5292", "O": "0.1511 0.1117 0.1201; 0.0913 0.1224 0.3812; 0.1624 0.1144 0.6259; 0.0689 0.1073 0.8852; 0.0947 0.3635 0.1434; 0.1774 0.3940 0.3876; 0.1061 0.3650 0.6388; 0.1421 0.3676 0.8922; 0.1682 0.6087 0.1420; 0.0903 0.6090 0.3627; 0.1645 0.6078 0.6179; 0.0943 0.6257 0.8886; 0.0774 0.8786 0.1345; 0.1431 0.8656 0.3951; 0.1113 0.8661 0.6501; 0.1453 0.8865 0.9082; 0.4046 0.1591 0.1253; 0.3411 0.1284 0.3788; 0.4100 0.1372 0.6337; 0.3302 0.1496 0.8806; 0.3318 0.4170 0.1741; 0.4167 0.3607 0.4181; 0.3585 0.3837 0.6530; 0.3903 0.3910 0.9076; 0.4152 0.6624 0.1125; 0.3285 0.6204 0.3604; 0.4127 0.6385 0.6197; 0.3380 0.6428 0.8720; 0.3399 0.8989 0.1363; 0.3942 0.8699 0.3944; 0.3558 0.8818 0.6419; 0.3957 0.8893 0.8893; 0.6541 0.1147 0.1314; 0.5864 0.1034 0.3753; 0.6636 0.1104 0.6200; 0.5851 0.1222 0.8817; 0.5953 0.3711 0.1473; 0.6595 0.3612 0.3951; 0.6111 0.3641 0.6517; 0.6397 0.3761 0.8996; 0.6573 0.6137 0.1298; 0.5868 0.5987 0.3720; 0.6631 0.6136 0.6278; 0.5915 0.6210 0.8825; 0.5905 0.8716 0.1488; 0.6448 0.8562 0.3989; 0.6089 0.8702 0.6499; 0.6466 0.8789 0.9000; 0.9152 0.0926 0.1079; 0.8373 0.1342 0.3704; 0.9146 0.1418 0.6237; 0.8279 0.1575 0.8605; 0.8469 0.3544 0.1444; 0.9123 0.3735 0.3902; 0.8601 0.3896 0.6426; 0.8926 0.3941 0.8928; 0.9039 0.6136 0.1387; 0.8431 0.6320 0.3856; 0.9194 0.6452 0.6288; 0.8401 0.6525 0.8742; 0.8325 0.8468 0.1656; 0.8976 0.8852 0.4001; 0.8620 0.8907 0.6546; 0.9089 0.9026 0.9205"}}, "notes_on_the_results": {"doubts": ["In PET-MAD the free path passes through a structure 27 meV per formula unit below both polar states. The barrier that is given counts from the start, and the climb out of that structure is larger."]}, "run_times": ["tighter r²SCAN+rVV10 relaxations of the phases in our DFT code, 6 runs (96 atoms): 91 to 231 s each on 8 vCPUs (Intel Xeon).", "one route's r²SCAN+rVV10 relaxations and elastic bands in our DFT code, with starts and steps from PET-MAD, 4 runs (96 atoms): 1,157 to 1,934 s each on 8 vCPUs (AMD EPYC, Intel Xeon).", "a search for paths with PET-MAD, and its r²SCAN+rVV10 saddles in our DFT code, 2 runs (96 atoms): 950 to 1,778 s each on 16 vCPUs (AMD EPYC).", "r²SCAN+rVV10 single points in our DFT code, with a search for lower electronic states and Bader charges (96 atoms): 2,173 s on 8 vCPUs (Intel Xeon).", "the phases, bands and saddle relaxed again in r²SCAN, in our DFT code, with steps from PET-MAD (96 atoms): 3,946 s on 8 vCPUs (Intel Xeon).", "tighter r²SCAN relaxations of the phases in our DFT code (96 atoms): 258 s on 8 vCPUs (AMD EPYC).", "r²SCAN single points in our DFT code, with a search for lower electronic states (96 atoms): 877 s on 8 vCPUs (AMD EPYC).", "the phases, bands and saddle relaxed again in PBEsol, in our DFT code, with steps from PET-MAD (96 atoms): 7,035 s on 8 vCPUs (Intel Xeon).", "tighter PBEsol relaxations of the phases in our DFT code (96 atoms): 335 s on 8 vCPUs (AMD EPYC).", "PBEsol single points in our DFT code, with a search for lower electronic states (96 atoms): 245 s on 8 vCPUs (AMD EPYC 9755).", "the phases, bands and saddle relaxed again in LDA, in our DFT code, with steps from PET-MAD (96 atoms): 4,382 s on 8 vCPUs (Intel Xeon).", "tighter LDA relaxations of the phases in our DFT code (96 atoms): 392 s on 8 vCPUs (Intel Xeon).", "LDA single points in our DFT code, with a search for lower electronic states (96 atoms): 558 s on 8 vCPUs (Intel Xeon).", "HSE06 single points in our DFT code, with a search for lower electronic states (96 atoms): 6,836 s on 16 vCPUs (Intel Xeon).", "r²SCAN+rVV10 single points in our DFT code, with a search for lower electronic states and Berry phases (96 atoms): 3,660 s on 8 vCPUs (Intel Xeon).", "r²SCAN single points in our DFT code, with a search for lower electronic states and Berry phases (96 atoms): 2,283 s on 8 vCPUs (AMD EPYC).", "PBEsol single points in our DFT code, with a search for lower electronic states and Berry phases (96 atoms): 2,091 s on 8 vCPUs (Intel Xeon).", "LDA single points in our DFT code, with a search for lower electronic states and Berry phases (96 atoms): 1,155 s on 8 vCPUs (Intel Xeon)."]}